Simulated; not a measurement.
{"formula": "FeO", "space_group": "C2/c", "property": "relaxed structure and formation energy", "method": {"name": "r²SCAN+U (U = 2.5 eV on Fe)", "program": "dft", "known_error": "On oxides and halides with a U in our tests, it missed measured formation enthalpies by 0.03 eV per atom and volumes by 1% on average. Its competing phases and elements may have used any of our builds. Put on one zero, their energies agreed within 0.13 meV per atom in nine of ten, but about one magnetic run in fifty ended in another state."}, "notes": ["A learned potential took the relaxation's first steps, and DFT finished it. No distortion of lower symmetry was looked for, except any that an order of spins or orbitals brings, so the crystal may be unstable against one.", "The hull is built from a list of measured and predicted phases of these elements, in the same method. Most of those were relaxed by a learned potential and then loosely by DFT, which in a few left the potential's cell as it was.", "The energies of the metals with a U, and of O₂, F₂ and Cl₂, each have a shift that is fitted to measured formation enthalpies.", "The formation energy is relative to Fe's fitted energy and O₂'s fitted energy.", "Its gap is called direct or indirect in the zone of the magnetic cell, which is twice as large as the crystal's primitive cell and folds its bands.", "In our tests on oxides, the gap in r²SCAN with a U missed measured ones by 0.5 eV on average, and was about as often too wide as too narrow.", "r²SCAN+U can choose the wrong magnetic order, or give one to a crystal that really has none.", "With a U, an order of the d orbitals can distort a crystal far more than it really does."], "caution": "Some of these results are doubtful; see the notes after them.", "structure": {"cell": {"a": 5.416, "b": 3.06, "c": 5.362, "beta": 112.07}, "sites": [["Fe", "4c", 0.25, 0.25, 0], ["O", "4e", 0, 0.2037, 0.25]], "relaxed_in": "r²SCAN+U (U = 2.5 eV on Fe)", "before_relaxation": {"source": "a calculated one from the Materials Project", "space_group": "C2/m", "cell": {"a": 5.346, "b": 3.159, "c": 5.319, "beta": 108.85}, "sites": [["Fe", "2a", 0, 0, 0], ["Fe", "2d", 0, 0.5, 0.5], ["O", "4i", 0.2293, 0, 0.7483]]}}, "values": {"formation_energy_eV_per_atom": -1.433, "energy_above_hull_meV_per_atom": 10, "band_gap_eV": 1.79, "gap_is_direct": false, "least_direct_gap_eV": 1.8, "density_g_per_cm3": 5.79, "volume_Å3_per_atom": 10.3, "magnetic_order": "antiferromagnetic", "kind_of_order_is_decided_in_this_method": true, "net_moment_μB_per_formula_unit": 0.0, "dimensions_of_bonding": 3, "is_polar": false, "nearest_neighbours_Å": {"Fe–O": 2.05}, "neighbours": {"Fe": "6 O (2 at 2.05, 2 at 2.24 and 2 at 2.25 Å) [FeO₆ octahedron]", "O": "6 Fe (2 at 2.05, 2 at 2.24 and 2 at 2.25 Å)"}, "shortest_distances_of_other_pairs_Å": {"Fe–Fe": 3.01}, "lowest_mixture_of_other_formulas": [{"formula": "Fe3O4", "space_group": "Imma", "share_of_atoms": 0.875, "formation_energy_eV_per_atom": -1.65, "structure_is_from": "the Materials Project"}, {"formula": "Fe", "share_of_atoms": 0.125}], "energy_above_that_mixture_meV_per_atom": 10}, "measured": ["Measured at 10 K, in space group R-3m: a = 3.037 Å and c = 7.553 Å (Fjellvåg et al., American Mineralogist 87, 347, 2002; COD 9002669). The relaxed volume is 2.4% larger. The relaxed crystal is less symmetric than the measured one: its cell's shape differs by strains of up to 2.7%, and its atoms are displaced by up to 0.14 Å. The measured crystal has half as many atoms in its primitive cell.", "The measured magnetic order is antiferromagnetic, in a type-II pattern, at low temperature, for the crystal whose published structure has space group Fm-3m (quoted by Abramova et al., arXiv:1108.4537, 2011).", "The measured ordered moment of its Fe atoms is 4.03 μB, for the composition Fe₀.₉₉O, at 8 K, by neutron diffraction, on a powder, for the crystal whose published structure has space group Fm-3m (Fjellvåg et al., American Mineralogist, 2002).", "The measured Néel temperature is 195 K, in iron-deficient Fe₀.₉₃O, by magnetic susceptibility, on a single crystal, for the crystal whose published structure has space group Fm-3m (Schrettle et al., arXiv:1203.1201, 2012).", "The measured highest zone-centre phonon that isn't an LO mode is 320 cm⁻¹, at room temperature, by inelastic neutron scattering, for the crystal whose published structure has space group Fm-3m (quoted by Schrettle et al., arXiv:1203.1201, 2012).", "A real order can be non-collinear, or repeat over a longer distance than any of the few arrangements that are calculated.", "An ordered moment that is measured by neutrons includes the orbital part, and in an antiferromagnet is lowered by zero-point fluctuations of the spins, while a calculated one is the spin within a sphere.", "Measured on FeO (cubic, Fm-3m): density 5700 kg/m³, or 5.7 g/cm³ (298 K).", "Measured on FeO (wüstite, NaCl type, Fm-3m): density 5.7 g/cm³ (iron-deficient Fe1-xO).", "Measured on FeO (Fm-3m): density 5.6 g/cm³ (293 K).", "Measured on FeO (wustite, Fm-3m): formation enthalpy -272 kJ/mol, or -1.4098 eV/atom (298 K).", "Measured on FeO (Fm-3m): formation enthalpy -272 kJ/mol (powder, tabulated thermochemical value).", "Measured on FeO (Fm-3m): formation enthalpy -271.9 kJ/mol (298 K).", "Measured on FeO (R-3m): volume 10.05 Å³/atom (10 K, diffraction).", "Measured on FeO (R-3m): volume 10.07 Å³/atom (8 K, diffraction)."], "notes_on_the_results": {"notes": ["The crystal's relaxation began in space group C2/m with 4 atoms in the primitive cell, and didn't keep that symmetry.", "Through its 6 O, Fe shares edges with 12 Fe, and corners with 6 Fe (Fe–O–Fe 173 to 175°).", "Another structure of this formula, one from the Materials Project in space group C2/c too, with much the same sites, lies 7 meV per atom above the crystal.", "Another structure of this formula, one from the Materials Project in space group Immm, lies 21 meV per atom above the crystal.", "The lowest calculated mixture of competing phases rests on the fitted energy of Fe, with which that metal's compounds are usually off by 0.1 eV for each of its atoms, and seldom by over 0.3. Alloys and other metal-rich compounds of Fe are left out in r²SCAN+U, and one of them might lower the mixture.", "Occupations of the d shells' natural orbitals, out of 1 for each spin, with U = 2.5 eV on Fe: Fe, majority 1.00 × 3, 0.99 × 2 and minority 0.98, 0.15, 0.08, 0.05, 0.04.", "The electrons with a U may settle in several states, and this is the lowest that a search found in this cell. The orbitals with a U have less symmetry than the starting structure, and the atoms were free to follow."]}, "run_times": {"relaxation_and_ground_state": ["r²SCAN+U single point, 22 runs: from 4 s (4 atoms, 240 k-points, spin-polarised) to 19 s (4 atoms, 256 k-points, spin-polarised) on 4 vCPUs, summing to 3.6 min.", "r²SCAN+U search for the lowest filling of the orbitals, 3 runs (spin-polarised, light settings): from 13 s (8 atoms, 45 k-points) to 26 s (4 atoms, 75 k-points) on 4 vCPUs, summing to 56 s.", "r²SCAN+U relaxation, 4 runs (spin-polarised): from 14 s (4 atoms, 864 k-points, 2 steps) to 46 s (4 atoms, 256 k-points, 18 steps) on 4 vCPUs, summing to 2.4 min.", "r²SCAN+U relaxation (8 atoms, 432 k-points, spin-polarised, 3 steps): 11 s on 16 vCPUs (AMD EPYC).", "r²SCAN+U single point with band energies (8 atoms, 432 k-points, bands at 371 k-points, spin-polarised): 10 s on 16 vCPUs (AMD EPYC).", "r²SCAN+U single point with band energies (8 atoms, 432 k-points, bands at 22 k-points, spin-polarised): 15 s on 4 vCPUs (AMD EPYC 9R45).", "Together these used 34 vCPU-minutes."]}}